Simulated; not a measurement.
{"formula": "Mg4Ir7P6", "space_group": "Im-3m", "property": "electric field gradients and quadrupole couplings", "method": {"name": "r²SCAN", "program": "dft", "known_error": "These runs use's own PAW data, which differ from the ground state's."}, "notes": ["The gradients are for atoms at rest. Vzz is the tensor's principal value of largest size. A coupling is the size of eQVzz/h, for the isotope's tabulated quadrupole moment Q (Stone, IAEA, INDC(NDS)-0833, 2021). A site's number counts its element's sites in the structure's order.", "Spin–orbit coupling is left out, which can move the gradients at and beside Ir. In our tests it moved some heavy elements' by next to nothing, and Bi's in Bi₂Se₃ by over half."], "caution": "Some of these results are doubtful; see the notes after them.", "structure": {"cell": {"a": 7.884}, "sites": [["Mg", "8c", 0.25, 0.25, 0.25], ["Ir", "2a", 0, 0, 0], ["Ir", "12d", 0.25, 0, 0.5], ["P", "12e", 0.3197, 0, 0]], "relaxed_in": "r²SCAN", "starting_structure": "a calculated one from the Open Quantum Materials Database"}, "values": {"sites": {"Mg": {"Vzz_1e21_V_per_m2": 3.47, "asymmetry": 0.0, "isotope": "25Mg", "quadrupole_coupling_size_MHz": 16.7, "highest_NQR_line_MHz": 5.01}, "Ir1": {"Vzz_1e21_V_per_m2": 0.0}, "Ir2": {"Vzz_1e21_V_per_m2": 7.73, "asymmetry": 0.0, "Vzz_axis": "along ⟨100⟩", "isotope": "191Ir", "quadrupole_coupling_size_MHz": 153, "highest_NQR_line_MHz": 76.3}, "P": {"Vzz_1e21_V_per_m2": -0.37, "asymmetry": 0.0}}}, "ground_state": {"method": "r²SCAN", "program": "dft", "energy_above_hull_meV_per_atom": 0, "magnetic_order": "none"}, "notes_on_the_results": {"notes": ["By Löwdin's projections in the DFT code, Ir2's d orbitals hold 8.24 electrons, and dxy + dx²−y² − (dxz + dyz)/2 − dz² is +0.33, with z along the axis of Vzz. These counts move charge from anions to cations, so they compare only between sites with like neighbours, and to about 0.03 electron. A positive imbalance makes Vzz more positive, but uneven p orbitals, which aren't counted, often outweigh it.", "The gradient at Ir2 is less sure than the known error says.", "At Mg and P, a coarser mesh of k-points may change the gradient by up to a quarter, or by 0.04 × 10²¹ V/m² where it is small."]}, "run_times": {"this_property": ["r²SCAN single point with electric field gradients (17 atoms, 10×10×10 k-mesh): 62 s on 4 vCPUs (Intel Xeon).", "r²SCAN single point with electric field gradients on a coarser k-mesh as a check (17 atoms, 8×8×8 k-mesh): 62 s on 4 vCPUs (Intel Xeon).", "r²SCAN single point (17 atoms, 8×8×8 k-mesh): 25 s on 4 vCPUs (AMD EPYC).", "Together these used 9.9 vCPU-minutes."]}}